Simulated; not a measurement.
{"formula": "Y3Sc7Ir4", "space_group": "C2/m", "property": "orbital make-up of the electronic states", "method": {"name": "r²SCAN, with Löwdin's projections of the states", "program": "our DFT code", "known_error": "In our tests on 61 crystals, our DFT code and VASP agreed within 0.05 eV on a centre and 1 point on a share nine times in ten, but another choice of orbitals often changes a share by 10 to 60% of itself, and typically moves a centre by 0.1 eV, or by 0.3 for an early metal's d and 0.7 for a metal's p."}, "notes": ["Our DFT code projects the states on free atoms' orbitals, made orthogonal by Löwdin's method, and our own script averages over energy, so counts and shares are approximate.", "A shell's centre is the mean energy of the middle 80% of its filled states, over all its element's atoms, and its marks are the means around their 10% and 90% points. Its count includes its share of the bonds, so a formally empty shell has one too.", "Energies are from the Fermi level, and states are counted down to −12 eV, or −17 for Y 4d and Sc 3d. A shell may have gaps between its marks, so its centre is a mean and needn't be a level. Weight in a distant band can pull a mark far out, and the centre too.", "Densities of states are of both spins, and are converged to about 5%, except beside narrow peaks and in dips. Those at the Fermi level are averaged over about 0.1 eV, so beside a steep edge they take in its tail.", "The rest of the states lies in shells that aren't named, such as most elements' outer s, or in no orbital, as between the atoms. Most metals' empty p shells aren't projected on, so their neighbours' counts and shares take in part of that weight.", "The d shells of Y and Sc are wide enough to take in part of the neighbours' states, so their weight in the filled states and at the Fermi level can be too high.", "These states are calculated without spin–orbit coupling, which would split Ir 5d.", "The remaining notes are on the crystal's structure and ground state.", "r²SCAN can give a metal moments that are too large, or that the real one lacks, and can choose the wrong order."], "values": {"filled_shells": {"Y 4d": {"electrons_per_atom": 2.0, "centre_eV": -2.0, "lower_mark_eV": -3.9, "upper_mark_eV": -0.2}, "Sc 3d": {"electrons_per_atom": 1.8, "centre_eV": -1.82, "lower_mark_eV": -3.6, "upper_mark_eV": -0.2}, "Ir 5d": {"electrons_per_atom": 8.2, "centre_eV": -2.82, "lower_mark_eV": -3.4, "upper_mark_eV": -2.0}}, "states_at_the_fermi_level_per_eV_per_atom": 1.14, "mean_states_per_eV_per_atom_in_ranges_from_the_fermi_level": {"−1.5 to 0 eV": 0.63, "−0.3 to 0 eV": 0.86, "0 to 0.3 eV": 1.18, "0 to 1.5 eV": 1.02}, "shares_at_the_fermi_level_percent": {"Sc 3d": 50, "Y 4d": 25, "Ir 5d": 5, "the rest": 19}, "states_at_the_fermi_level_per_eV_per_atom_of_its_element": {"Y 4d": 1.35, "Sc 3d": 1.15, "Ir 5d": 0.2}}, "structure": {"cell": {"a": 16.515, "b": 4.341, "c": 10.682, "beta": 125.67}, "sites": [["Y", "2a", 0, 0, 0], ["Y", "4i", 0.3047, 0, 0.2979], ["Sc", "2c", 0, 0, 0.5], ["Sc", "4i", 0.1655, 0, 0.4175], ["Sc", "4i", 0.3093, 0, 0.9728], ["Sc", "4i", 0.4913, 0, 0.7183], ["Ir", "4i", 0.104, 0, 0.8399], ["Ir", "4i", 0.32, 0, 0.717]], "relaxed_in": "r²SCAN", "starting_structure": "a calculated one from the Alexandria database"}, "ground_state": {"method": "r²SCAN", "program": "our DFT code", "energy_above_hull_meV_per_atom": 107, "magnetic_order": "antiferromagnetic"}, "notes_on_the_results": {"notes": ["Within 1.5 eV of the Fermi level the density of states, per eV and atom and averaged over about 0.1 eV, is highest (1.53) at the upper end of that range. Within 1.5 eV of the Fermi level it is lowest (0.37) at −1.05 eV."]}, "run_times": {"this_property": ["Our DFT code, r²SCAN single point with density of states, 2 runs (28 atoms, 100 k-points, 8×8×8 k-mesh for the density of states, spin-polarised): 11 to 25 min each on 16 vCPUs."]}}